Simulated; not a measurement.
{"formula": "Ba2Ho(BO3)2Cl", "space_group": "P2_1/m", "property": "point defect", "of": {"defect": "O vacancy", "site": ["O", "2e", 0.4761, 0.25, 0.3531]}, "method": {"name": "r²SCAN supercell at one k-point, searched from several starting structures in PBEsol, corrected for its size, and set against HSE06's band edges", "program": "VASP 6.6.1, with our DFT code for the band edges and the permittivity, and pydefect 0.10.1 for the correction", "known_error": "Seven anion vacancies' levels were 0.6 eV from measured ones on average; formation energies were 0.5 eV off for Schottky and Frenkel pairs, nearly all in halides, and a like calculation of neutral oxygen vacancies was 0.8 eV off."}, "notes": ["The remaining notes are on the crystal's structure and ground state.", "Ho is calculated as trivalent, with its 4f electrons held in the core, so their moment and levels are left out. Its PAW file is pslibrary's, regenerated with an added f projector that was set by agreement with VASP.", "The gap in r²SCAN is usually too narrow, but the 4f levels that are left out, above all Pr's and Tb's, can really lie inside a wide gap, and make the real one narrower still."], "caution": "Some of these results are doubtful; see the notes after them.", "values": {"stable_charges": null, "transition_levels": null, "formation_energy_with_fermi_level_at_valence_band_top_eV": null, "formation_energy_with_fermi_level_in_mid_gap_eV": null}, "structure": {"cell": {"a": 6.412, "b": 5.297, "c": 11.283, "beta": 96.17}, "sites": [["Ba", "2e", 0.0915, 0.25, 0.205], ["Ba", "2e", 0.3433, 0.25, 0.5757], ["Ho", "2e", 0.3484, 0.25, 0.9138], ["B", "2e", 0.6232, 0.25, 0.2733], ["B", "2e", 0.7898, 0.25, 0.9278], ["O", "2e", 0.4761, 0.25, 0.3531], ["O", "2e", 0.9938, 0.25, 0.9075], ["O", "4f", 0.2921, 0.5272, 0.764], ["O", "4f", 0.3255, 0.5303, 0.0649], ["Cl", "2e", 0.8513, 0.25, 0.5869]], "relaxed_in": "r²SCAN", "starting_structure": "a measured one from the Crystallography Open Database"}, "ground_state": {"method": "r²SCAN", "program": "our DFT code", "energy_above_hull_meV_per_atom": 0, "magnetic_order_without_4f_moments": "none"}, "notes_on_the_results": {"notes": ["Charges from +2 to 0 were calculated, in a supercell of 96 atoms whose images lie 12.4 Å apart. There, at one mean-value k-point, away from Γ, VASP relaxed seven defect structures with PBEsol, and then, with r²SCAN, the best at each charge that the defect held. A relaxation stops, often at its first step in the second functional, once it is predicted to gain under 4 meV more in the first or 8 meV in the second, and that gain is counted. One that runs out of steps may have up to 50 meV left. The size correction (after Kumagai and Oba) uses a static permittivity of 9.4 to 12.7 by axis. Of two sites it is on the one that is lowest at a charge of +2, by 0.63 eV in PBEsol. Its other charges were started only there, and on another site its levels may differ. Of the four sites that O has, only three were calculated.", "The band edges are HSE06's, by our DFT code, 5.8 eV apart. Aligned by the mean electrostatic potential, HSE06's valence-band top lies 0.81 eV below r²SCAN's, and its conduction-band bottom 0.29 eV above r²SCAN's, whose gap is 4.72 eV with the supercell's settings. The 4f electrons of Ho are held in the core, so any band edge, level or trapping that they would bring is left out. Unless it is said below, a deep level stays put while those edges move, so its depth changes by that edge's shift.", "The defect's levels aren't settled, since at a charge of +1 a run didn't finish or didn't settle.", "The study goes on without counting those runs of the defect, so none of the numbers below is settled. As the Fermi level rises through the gap, the defect's charge goes from +2 to +1, then 0. (+2/+1) lies 3.07 eV above the valence-band top and 2.75 eV below the conduction-band bottom. (+1/0) lies 3.51 eV above the valence-band top and 2.31 eV below the conduction-band bottom.", "At a charge of +2, its nearest B (at first 1.37 Å away) moves about 0.35 Å outwards. At a charge of +1, with one unpaired electron and 47% of the atoms' spin on one B, its nearest B (at first 1.37 Å away) moves about 0.05 Å outwards. At a charge of 0, its nearest B (at first 1.37 Å away) moves about 0.1 Å inwards.", "Formation energy, not settled: 1.15 eV with the Fermi level in mid-gap (−4.67 eV at the valence-band top and 1.91 eV at the conduction-band bottom), under the conditions of growth that favour the defect most, with a chemical potential, counted from the element at 0 K, of −4.70 eV for O, in equilibrium with solid BaCl₂ from the Materials Project, solid BaB₆ from the Materials Project, solid Ho₂O₃ from the Materials Project and solid Ba₂(BO₃)Cl (structure by analogy). Under the conditions that favour it least, it costs 3.60 eV more. Where the energy is below zero, the defect would form until it had moved the Fermi level.", "At a charge of +1 the defect can capture a hole from the valence-band top, which frees 3.07 eV. Its luminescence isn't settled, since its levels aren't, so these numbers are only for information. The atoms then move, by 5.3 amu^½ Å in mass-weighted distance, and give 2.18 eV to phonons, so the emission peaks at 0.88 eV. Of that relaxation, 0.42 eV is the correction for the cell's size, mostly for the ions' polarisation beyond it. The motion and its forces are only those within the cell. By the forces that set off that motion, the phonons' mean energy is 79 meV, and so the Huang–Rhys factor is 27. That makes the band 0.98 eV wide at half its height in the cold, and 1.03 eV at 300 K. The two states' parabolas cross 0.09 eV up, which is the classical barrier to capture without light. Any error in HSE06's gap passes into these energies.", "At a charge of +1 at least one starting structure didn't settle, or rearranged the whole cell, and is left out. It didn't settle on every site, so a lower one may have been missed. No run was made at a negative charge, since the search stops where PBEsol shows no level of the defect's own for more electrons, so such a state isn't ruled out."]}, "run_times": {"this_property": ["Our DFT code, r²SCAN single point (24 atoms, 24 k-points): 29 s on 4 vCPUs (Intel Xeon).", "Our DFT code, HSE06 single point with band energies (24 atoms, 18 k-points, bands at 1 k-point): 70 s on 16 vCPUs (AMD EPYC).", "Our DFT code, r²SCAN single point with band energies (24 atoms, 64 k-points, bands at 4 k-points): 10 s on 16 vCPUs (AMD EPYC).", "Our DFT code, r²SCAN DFPT Γ-point phonons, permittivity and Born charges with their ground state (24 atoms, 24 k-points): 9.2 min on 16 vCPUs (AMD EPYC).", "pydefect, finite-size charge corrections, 7 runs: 2 to 4 s each on 4 vCPUs, summing to 17 s.", "Its runs, timed or not, include those on the perfect crystal, and any on an element, but not those behind its hull of competing phases."]}}